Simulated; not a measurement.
{"formula": "PbCd(SeO4)2", "space_group": "R-3", "property": "orbital make-up of the electronic states", "method": {"name": "r²SCAN, with Löwdin's projections of the states", "program": "our DFT code", "known_error": "In our tests on 61 crystals, our DFT code and VASP agreed within 0.05 eV on a centre and 1 point on a share nine times in ten, but another choice of orbitals often changes a share by 10 to 60% of itself, and typically moves a centre by 0.1 eV, or by 0.3 for an early metal's d and 0.7 for a metal's p."}, "notes": ["Our DFT code projects the states on free atoms' orbitals, made orthogonal by Löwdin's method, and our own script averages over energy, so counts and shares are approximate.", "A shell's centre is the mean energy of the middle 80% of its filled states, over all its element's atoms, and its marks are the means around their 10% and 90% points. Its count includes its share of the bonds, so a formally empty shell has one too.", "What a shell has below the lowest energy that is counted, as in the 2s bands of N, O and F, is left out, so its count can be short.", "In our tests against measurement (in arXiv:1505.05245 and arXiv:2007.11150), r²SCAN put the d states of Zn and Cd 1.6 to 3.2 eV too high.", "Energies are from the valence-band top, and states are counted down to −12 eV, or −17 for Pb 6s and Cd 4d. A shell may have gaps between its marks, so its centre is a mean and needn't be a level. Weight in a distant band can pull a mark far out, and the centre too.", "The shares of the highest filled and the lowest empty state are means over any states that are degenerate with them. Those within 0.3 eV can differ, since a flatter band nearby can outweigh that state.", "These states are calculated without spin–orbit coupling, which would split Pb 6p and Se 4p.", "The remaining notes are on the crystal's structure and ground state.", "The gap in r²SCAN is typically 20 to 30% too narrow, by our tests.", "With spin–orbit coupling a gap in r²SCAN is usually too narrow, so it needn't be nearer the real one than the gap without."], "caution": "Some of these results are doubtful; see the notes after them.", "values": {"filled_shells": {"Pb 6s": {"electrons_per_atom": 2.0, "centre_eV": -5.19, "lower_mark_eV": -6.6, "upper_mark_eV": -0.8}, "Pb 6p": {"electrons_per_atom": 0.8, "centre_eV": -2.55, "lower_mark_eV": -5.7, "upper_mark_eV": -1.0}, "Cd 4d": {"electrons_per_atom": 9.9, "centre_eV": -5.56, "lower_mark_eV": -6.5, "upper_mark_eV": -3.8}, "Se 4p": {"electrons_per_atom": 1.4, "centre_eV": -5.1, "lower_mark_eV": -6.3, "upper_mark_eV": -3.4}, "O 2p": {"electrons_per_atom": 4.9, "centre_eV": -2.06, "lower_mark_eV": -5.9, "upper_mark_eV": -0.3}}, "shares_within_0.3_eV_of_the_valence_band_top_percent": {"O 2p": 94, "Cd 4d": 3, "Pb 6s": 1, "the rest": 1}, "shares_within_0.3_eV_of_the_conduction_band_bottom_percent": {"Pb 6p": 25, "O 2p": 22, "Se 4p": 2, "the rest": 50}, "shares_of_the_highest_filled_state_percent": {"O 2p": 95, "Cd 4d": 4, "the rest": 1}, "shares_of_the_lowest_empty_state_percent": {"Pb 6p": 30, "O 2p": 18, "Se 4p": 3, "the rest": 49}}, "structure": {"cell": {"a": 5.106, "c": 22.024}, "sites": [["Pb", "3a", 0, 0, 0], ["Cd", "3b", 0, 0, 0.5], ["Se", "6c", 0, 0, 0.2513], ["O", "6c", 0, 0, 0.3261], ["O", "18f", 0.014, 0.3704, 0.4378]], "relaxed_in": "r²SCAN", "starting_structure": "a calculated one from the Alexandria database"}, "ground_state": {"method": "r²SCAN", "program": "our DFT code", "energy_above_hull_meV_per_atom": 38, "magnetic_order": "none"}, "notes_on_the_results": {"notes": ["The rest of the states lies in shells that aren't named, such as most elements' outer s, or in no orbital, as between the atoms. At the conduction-band bottom it is so large that the named shells are a poor description. Most metals' empty p shells aren't projected on, so their neighbours' counts and shares take in part of that weight."]}, "run_times": {"this_property": ["Our DFT code, r²SCAN single point with density of states (12 atoms, 6×6×6 k-mesh, 13×13×13 k-mesh for the density of states): 12 s on 16 vCPUs (AMD EPYC)."]}}